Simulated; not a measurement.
{"formula": "Gd11Y5O24", "space_group": "C2", "property": "electronic permittivity and Born charges", "method": {"name": "HSE06 perturbation theory, with the ions held, on the structure from r²SCAN, in its magnetic order", "program": "dft", "known_error": "In our tests of HSE06 on 15 magnetic insulators, beside four in which it gave no value or didn't finish, the electronic permittivity was typically 6% from the measured one, and no crystal's mean error was much over 10%, except in two compounds of Eu, whose values were 20 and 51% too high."}, "notes": ["The indices and the reflectance, at normal incidence, hold well below the gap and above the vibrations, and the polarisability is by Clausius and Mossotti's relation. A single permittivity is a mean over directions, and the single index and the reflectance follow from the mean electronic permittivity. The principal indices are listed lowest first, and the birefringence is their spread.", "Tensors have x along a and y in the plane of a and b, and a Born tensor is that of the atom at its site's listed position, with a row for each direction of the field. An element's sites are numbered in the structure's order.", "The structure's stability wasn't tested in HSE06.", "The remaining notes are on the crystal's structure and ground state.", "The gap in r²SCAN is typically 20 to 30% too narrow, by our tests.", "r²SCAN can choose the wrong magnetic order, or give one to a crystal that really has none."], "structure": {"cell": {"a": 15.182, "b": 10.738, "c": 10.741, "beta": 134.95}, "sites": [["Gd", "2a", 0, -0.0003, 0], ["Gd", "2a", 0, 0.5, 0], ["Gd", "2b", 0, 0.4355, 0.5], ["Gd", "4c", 0.2173, 0.9673, 0.4679], ["Gd", "4c", 0.2181, 0.4677, 0.9682], ["Gd", "4c", 0.2495, 0.217, 0.7171], ["Gd", "4c", 0.2498, 0.7182, 0.7816], ["Y", "2b", 0, 0.9346, 0.5], ["Y", "4c", 0.0005, 0.217, 0.7499], ["Y", "4c", -0.0002, 0.7181, 0.2502], ["O", "4c", 0.0962, 0.0871, 0.4871], ["O", "4c", 0.0976, 0.3463, 0.9868], ["O", "4c", 0.0978, 0.5892, 0.7084], ["O", "4c", 0.0978, 0.8463, 0.2086], ["O", "4c", 0.1279, 0.8588, 0.7786], ["O", "4c", 0.1288, 0.0783, 0.9769], ["O", "4c", 0.1287, 0.3563, 0.4761], ["O", "4c", 0.1288, 0.5782, 0.2814], ["O", "4c", 0.1375, 0.816, 0.5175], ["O", "4c", 0.1394, 0.6204, 0.0179], ["O", "4c", 0.1396, 0.1202, 0.2616], ["O", "4c", 0.1396, 0.3155, 0.7608]], "relaxed_in": "r²SCAN", "starting_structure": "a guess, made by putting other elements into another crystal's structure, and relaxing or resizing it with learned potentials"}, "values": {"electronic_permittivity": 3.68, "refractive_index": 1.92, "principal_refractive_indices": [1.918, 1.918, 1.919], "birefringence": 0.001, "reflectance_below_the_gap": 0.099, "electronic_polarisability_Å3_per_formula_unit": 69.8, "electronic_permittivity_tensor": [[3.68, 0, 0], [0, 3.68, 0], [0, 0, 3.68]], "born_charges_e": [{"site": "Gd1", "mean": 3.71, "tensor": [[3.42, 0, -0.18], [0, 3.53, 0], [-0.14, 0, 4.17]]}, {"site": "Gd2", "mean": 3.71, "tensor": [[4.18, 0, -0.14], [0, 3.54, 0], [-0.18, 0, 3.41]]}, {"site": "Gd3", "mean": 3.71, "tensor": [[3.4, 0, -0.18], [0, 3.54, 0], [-0.14, 0, 4.18]]}, {"site": "Gd4", "mean": 3.7, "tensor": [[3.56, -0.26, -0.04], [-0.28, 3.97, 0.29], [-0.05, 0.26, 3.58]]}, {"site": "Gd5", "mean": 3.7, "tensor": [[3.6, 0.26, -0.05], [0.29, 3.95, -0.28], [-0.05, -0.23, 3.57]]}, {"site": "Gd6", "mean": 3.7, "tensor": [[3.74, -0.3, 0.2], [-0.27, 3.63, -0.28], [0.21, -0.29, 3.74]]}, {"site": "Gd7", "mean": 3.71, "tensor": [[3.74, -0.28, 0.2], [-0.25, 3.62, -0.25], [0.2, -0.27, 3.75]]}, {"site": "Y1", "mean": 3.62, "tensor": [[4.06, 0, -0.12], [0, 3.46, 0], [-0.16, 0, 3.35]]}, {"site": "Y2", "mean": 3.77, "tensor": [[3.31, 0.67, 0.04], [0.65, 3.76, 0.02], [-0.03, -0.06, 4.23]]}, {"site": "Y3", "mean": 3.77, "tensor": [[4.23, -0.03, -0.02], [0.06, 3.77, 0.65], [0.04, 0.64, 3.32]]}, {"site": "O1", "mean": -2.46, "tensor": [[-2.38, -0.3, -0.05], [-0.2, -2.7, -0.05], [-0.02, -0.02, -2.29]]}, {"site": "O2", "mean": -2.48, "tensor": [[-2.42, 0.35, -0.05], [0.26, -2.74, 0.06], [-0.01, 0.02, -2.29]]}, {"site": "O3", "mean": -2.48, "tensor": [[-2.3, -0.02, -0.02], [-0.05, -2.74, -0.26], [-0.05, -0.37, -2.41]]}, {"site": "O4", "mean": -2.48, "tensor": [[-2.28, 0.02, -0.02], [0.05, -2.74, 0.26], [-0.05, 0.35, -2.42]]}, {"site": "O5", "mean": -2.47, "tensor": [[-2.34, -0.06, -0.16], [-0.1, -2.32, -0.25], [-0.21, -0.17, -2.75]]}, {"site": "O6", "mean": -2.48, "tensor": [[-2.82, 0.13, -0.2], [0.22, -2.32, 0.12], [-0.16, 0.08, -2.32]]}, {"site": "O7", "mean": -2.48, "tensor": [[-2.79, -0.12, -0.2], [-0.22, -2.32, -0.11], [-0.16, -0.07, -2.33]]}, {"site": "O8", "mean": -2.48, "tensor": [[-2.32, 0.06, -0.16], [0.1, -2.32, 0.22], [-0.21, 0.14, -2.81]]}, {"site": "O9", "mean": -2.47, "tensor": [[-2.29, -0.14, 0.17], [-0.19, -2.38, 0.21], [0.26, 0.21, -2.75]]}, {"site": "O10", "mean": -2.48, "tensor": [[-2.34, 0.1, 0.17], [0.16, -2.39, -0.22], [0.26, -0.21, -2.72]]}, {"site": "O11", "mean": -2.48, "tensor": [[-2.72, -0.21, 0.26], [-0.21, -2.39, 0.16], [0.17, 0.1, -2.33]]}, {"site": "O12", "mean": -2.48, "tensor": [[-2.73, 0.21, 0.26], [0.22, -2.39, -0.16], [0.17, -0.1, -2.34]]}]}, "ground_state": {"method": "r²SCAN", "program": "dft", "energy_above_hull_meV_per_atom": 0, "magnetic_order": "ferrimagnetic"}, "run_times": {"this_property": ["HSE06 single point (40 atoms, 4 k-points, spin-polarised): 64 s on 16 vCPUs (AMD EPYC).", "HSE06 DFPT permittivity and Born charges with their ground state (40 atoms, 4 k-points, further k-points of its own for the field's response, spin-polarised): 10 min on 32 vCPUs (AMD EPYC).", "Together these used 5.8 vCPU-hours."]}}